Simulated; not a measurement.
{"material": "amorphous C₈₅Si₉N₆ at 3.176 g/cm³", "nominal_atomic_percent": {"C": 85.0, "N": 6.0, "Si": 9.0}, "how_its_cells_were_made": "Learned potentials (NEPs) cooled 6 melts of about 100 atoms (starting temperature 5200 to 5900 K) at 12 to 210 K/ps, at the stated density. Of several coolings of each, the amorphous one of lowest energy was annealed by the learned potential PET-MAD. The amorphous ones were 6 from NEP89. VASP, in r²SCAN+rVV10 without spin, then relaxed each glass's atoms at 0 K. Springs hindered gas molecules from forming while it was hot. The density is an input. So fast a quench leaves far more dangling bonds than a real film has, and the composition may really crystallise or unmix.", "cell": "Number 1 of 5. One cell's values scatter about the glass's.", "atoms_in_the_cell": {"C": 85, "N": 6, "Si": 9}, "structure": {"method": "A learned potential's quench, last relaxed in r²SCAN+rVV10 by our DFT code.", "cubic_cell_side_angstrom": 8.921, "positions_angstrom": {"C": [[2.0, 2.58, 7.5], [7.92, 5.31, 5.41], [1.85, 7.2, 6.9], [6.68, 3.93, 3.47], [1.23, 7.29, 0.68], [4.7, 7.61, 7.68], [6.25, 8.64, 4.25], [6.73, 0.79, 5.23], [7.21, 6.88, 7.34], [0.58, 2.86, 7.87], [0.67, 6.54, 6.8], [6.35, 8.21, 0.46], [7.71, 4.1, 6.25], [0.23, 2.39, 5.34], [6.18, 2.5, 7.07], [4.16, 1.76, 2.9], [7.83, 8.35, 2.2], [5.48, 5.05, 7.77], [6.93, 6.42, 5.94], [4.14, 8.34, 1.9], [7.5, 5.18, 3.87], [4.64, 2.49, 7.01], [2.39, 3.88, 6.71], [1.87, 8.78, 5.1], [1.21, 4.4, 6.24], [4.31, 5.12, 8.75], [8.57, 7.96, 4.35], [3.26, 2.73, 4.9], [3.82, 0.18, 3.25], [3.89, 7.4, 5.3], [8.48, 6.72, 7.79], [7.55, 2.05, 4.89], [6.59, 0.04, 2.73], [7.34, 0.36, 6.48], [1.24, 7.76, 2.09], [6.06, 4.28, 2.12], [5.68, 3.59, 4.66], [6.31, 5.59, 1.45], [6.05, 0.62, 8.73], [4.81, 4.65, 5.41], [5.3, 1.98, 1.83], [3.44, 6.94, 2.11], [4.65, 6.97, 6.47], [8.67, 0.04, 6.52], [7.76, 7.96, 0.91], [1.36, 0.22, 2.64], [7.05, 7.4, 4.58], [4.27, 3.72, 0.46], [6.74, 1.15, 7.6], [0.26, 2.08, 1.84], [0.11, 3.43, 6.49], [2.25, 7.22, 3.04], [6.76, 3.05, 5.71], [2.37, 8.69, 3.63], [7.99, 1.68, 1.26], [4.59, 2.41, 4.25], [0.59, 3.9, 8.92], [2.75, 2.47, 2.39], [8.88, 2.63, 3.07], [2.29, 3.24, 3.77], [6.71, 6.4, 3.62], [0.53, 5.62, 5.61], [3.82, 0.25, 0.65], [1.68, 1.43, 1.82], [5.81, 6.61, 2.46], [7.44, 2.53, 3.42], [8.73, 7.01, 0.3], [2.81, 3.31, 0.96], [0.38, 8.53, 5.32], [5.27, 3.42, 1.5], [0.1, 8.27, 2.94], [5.49, 5.74, 6.34], [0.83, 2.89, 4.06], [3.78, 3.63, 6.11], [4.93, 1.33, 0.43], [2.78, 2.24, 8.74], [5.61, 5.86, 0.13], [4.24, 2.4, 8.47], [5.96, 7.17, 8.38], [1.73, 4.33, 0.75], [5.64, 8.08, 1.86], [2.58, 7.71, 5.78], [4.62, 8.57, 4.47], [6.77, 1.59, 2.31], [2.42, 0.96, 0.52]], "N": [[8.72, 5.34, 2.95], [3.72, 8.37, 8.31], [0.41, 0.23, 7.69], [4.47, 6.22, 2.79], [2.48, 4.68, 3.68], [8.24, 4.33, 0.16]], "Si": [[8.15, 5.58, 1.35], [1.21, 5.8, 3.82], [2.6, 5.95, 0.62], [6.94, 4.01, 7.9], [8.41, 1.47, 8.48], [1.98, 1.61, 5.85], [4.92, 1.17, 5.55], [3.83, 5.63, 4.21], [1.91, 8.44, 8.32]]}}, "density": {"method": "It's an input.", "g_per_cm3": 3.18}, "pressure": {"method": "The static pressure at that density, in r²SCAN+rVV10 by our DFT code.", "known_error": "It was within 1.5 GPa of VASP's in 19 films. It depends on the quench, and isn't a prediction of a deposited film's stress.", "gpa": 6.1}, "thermal_conductivity": {"method": "Calculated by the harmonic theory of Allen and Feldman, in r²SCAN+rVV10 without spin, by our plane-wave PAW DFT code. That relaxed the cell's atoms again at its volume, to 0.003 eV/Å, and found its force constants by perturbation theory, at 500 eV and the k-point (¼, ¼, ¼). They were interpolated to 4×4×4 wavevectors. The long-ranged forces of the Born charges are left out in this cell, where the filled and empty levels at that k-point, which may be a defect's, lie within 0.5 eV, and the levels there are smeared by 0.05 eV. A mode's diffusivity sums its couplings to the others by the heat flux, and we gave that sum's delta function a Gaussian's standard deviation of 2.8 meV, which is four spacings of the lower half of the modes. The modes have Bose–Einstein statistics, and the structure is frozen at every temperature. Anharmonicity, the long free paths of sound waves, any electrons' heat and a film's interfaces are left out.", "known_error": "It failed its check, and can read far too low. For 17 films of silicon nitride, silicon and carbon at room temperature, it gave a median 0.7 of the measured value, and 0.4 to 1.0 for eight in ten. It told them apart no better than one constant does. Hydrogenated silicon came out at a third of the measured value, and a bulk diamond-like carbon at under a tenth. Three carbon films read 0.8 to 1.5 at room temperature, and 0.4 to 0.9 at 100 K.", "cautions": ["Some of these results are doubtful; see the notes after them."], "at_300_k_w_per_m_k": 1.82, "along_x_y_and_z_at_300_k_w_per_m_k": [2.09, 1.49, 1.9], "by_temperature_w_per_m_k": {"100 K": 0.464, "150 K": 0.849, "200 K": 1.22, "250 K": 1.55, "300 K": 1.82, "400 K": 2.23, "500 K": 2.5, "600 K": 2.67}, "notes_on_the_results": {"cautions": ["In this cell, halving or doubling the Gaussian changes the value at 300 K by 17%.", "In this cell, halving or doubling the Gaussian changes the value at 100 K by 49%."]}}, "notes_on_the_results": {"remarks": ["One melt gave no relaxation. The relaxation stalled."]}, "run_times": ["r²SCAN+rVV10 relaxation, perturbation theory and Allen–Feldman sums in our DFT code (100 atoms): 336 s on 16 vCPUs (AMD EPYC)."]}